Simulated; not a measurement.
{"formula": "Mg3Mn2Al18", "space_group": "Fd-3m", "property": "electric field gradients and quadrupole couplings", "method": {"name": "r²SCAN", "program": "dft", "known_error": "In our tests on 74 crystals, none a known magnet or with a U, 83 quadrupole couplings lay typically 10% from the measured ones, but small ones can be far off, and in four salts with nearly degenerate d orbitals Fe's Mössbauer splittings were mostly 1.6 to 3 times too large."}, "notes": ["The gradients are for atoms at rest. Vzz is the tensor's principal value of largest size. A coupling is the size of eQVzz/h, for the isotope's tabulated quadrupole moment Q (Stone, IAEA, INDC(NDS)-0833, 2021). A site's number counts its element's sites in the structure's order.", "The gradients are those of the magnetic state, whose order, uneven filling of the orbitals or slight distortion can give a site a gradient or an asymmetry that the structure's symmetry forbids. Where it makes a site's atoms differ, the largest is given. An NQR line leaves out the hyperfine field of that order, which would split it.", "The remaining notes are on the crystal's structure and ground state.", "r²SCAN can give a metal moments that are too large, or that the real one lacks, and can choose the wrong order."], "caution": "Some of these results are doubtful; see the notes after them.", "values": {"sites": {"Mg1": {"Vzz_1e21_V_per_m2": 0.0}, "Mg2": {"Vzz_1e21_V_per_m2": -0.02}, "Mn": {"Vzz_1e21_V_per_m2": null}, "Al1": {"Vzz_1e21_V_per_m2": -2.77, "asymmetry": 0.18, "Vzz_axis": "along ⟨110⟩ (towards a neighbouring Mn)", "isotope": "27Al", "quadrupole_coupling_size_MHz": 9.81, "highest_NQR_line_MHz": 2.92}, "Al2": {"Vzz_1e21_V_per_m2": 0.89, "asymmetry": 0.47, "Vzz_axis": "along ⟨110⟩", "isotope": "27Al", "quadrupole_coupling_size_MHz": 3.14, "highest_NQR_line_MHz": 0.905}}}, "structure": {"origin_choice": 2, "cell": {"a": 14.394}, "sites": [["Mg", "8a", 0.125, 0.125, 0.125], ["Mg", "16c", 0, 0, 0], ["Mn", "16d", 0.5, 0.5, 0.5], ["Al", "48f", 0.488, 0.125, 0.125], ["Al", "96g", 0.0582, 0.0582, 0.326]], "relaxed_in": "r²SCAN", "starting_structure": "a calculated one from the Materials Project"}, "ground_state": {"method": "r²SCAN", "program": "dft", "energy_above_hull_meV_per_atom": 0, "magnetic_order": "ferromagnetic"}, "notes_on_the_results": {"notes": ["In 10²¹ V/m², Vzz comes out as −1.01 (asymmetry 0.00) at Mn. That isn't given as a value, since it changes much with the k-points.", "By Löwdin's projections, Al1's p orbital along the axis of Vzz holds 0.83 electrons, and the two across it 0.68 each on average; Al2's p orbital along the axis of Vzz holds 0.78 electrons, and the two across it 0.78 each on average. These counts move charge from anions to cations, so they compare only between sites with like neighbours, and to about 0.03 electron. In our tests an imbalance of under 0.2 electron followed the gradient poorly.", "At Mg2, a coarser mesh of k-points may change the gradient by up to a quarter, or by 0.04 × 10²¹ V/m² where it is small.", "At Mg2 the asymmetry comes out as 0.00, and 25Mg's coupling and highest NQR line as 0.102 and 0.031 MHz. Only Vzz is given as a value, and it shows only that the gradient is near zero, since in a metal so small a one may be mostly the k-mesh's noise."]}, "run_times": {"this_property": ["r²SCAN single point with electric field gradients, 2 runs (46 atoms, spin-polarised): 30 s (4×4×4 k-mesh) and 38 s (5×5×5 k-mesh) on 16 vCPUs (AMD EPYC).", "r²SCAN single point (46 atoms, 128 k-points, spin-polarised): 54 s on 16 vCPUs (AMD EPYC).", "Together these used 33 vCPU-minutes."]}}